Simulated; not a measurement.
{"formula": "Bi2O(SO4)2", "space_group": "P-1", "property": "refractive index and optical absorption", "method": {"name": "r²SCAN by independent particles, moved to HSE06's gap, without excitons, local fields, phonons or spin–orbit coupling", "program": "dft", "known_error": "In our tests on 54 crystals with direct gaps over 1.2 eV, it missed the refractive index measured below the gap by 3% on average, while Abbe numbers were about a quarter too high, and absorption near the edge was often only half the measured."}, "notes": ["If p, d or f levels of Bi form a band edge, spin–orbit coupling mixes them, which can brighten a weak or forbidden transition, though not one that parity forbids, and can shrink the spread between polarisations.", "The onsets share the error of HSE06's gap. In our tests on 56 compounds of Tl, Pb or Bi, HSE06 without spin–orbit coupling missed the measured gap by 0.5 eV on average, and was usually too wide.", "Coordinates of k are in the reciprocal axes of the conventional cell.", "The remaining notes are on the crystal's structure and ground state.", "With spin–orbit coupling a gap in r²SCAN is usually too narrow, so it needn't be nearer the real one than the gap without."], "caution": "Some of these results are doubtful; see the notes after them.", "structure": {"cell": {"a": 6.752, "b": 11.268, "c": 14.283, "alpha": 79.68, "beta": 88.19, "gamma": 89.53}, "sites": [["Bi", "2i", 0.1561, 0.0062, 0.3629], ["Bi", "2i", 0.1679, 0.4571, 0.8447], ["Bi", "2i", 0.2242, 0.1359, 0.8696], ["Bi", "2i", 0.2493, 0.3676, 0.6217], ["Bi", "2i", 0.321, 0.2688, 0.0888], ["Bi", "2i", 0.3195, 0.7034, 0.6257], ["S", "2i", 0.1844, 0.8133, 0.8141], ["S", "2i", 0.2005, 0.314, 0.3298], ["S", "2i", 0.2562, 0.6675, 0.401], ["S", "2i", 0.263, 0.9462, 0.1152], ["S", "2i", 0.3176, 0.5728, 0.0793], ["S", "2i", 0.3354, 0.0822, 0.5839], ["O", "2i", 0.0215, 0.7765, 0.8841], ["O", "2i", 0.0411, 0.2915, 0.404], ["O", "2i", 0.0951, 0.5971, 0.3708], ["O", "2i", 0.1068, 0.8897, 0.0689], ["O", "2i", 0.1071, 0.8706, 0.7199], ["O", "2i", 0.1293, 0.3758, 0.2386], ["O", "2i", 0.1633, 0.6255, 0.1334], ["O", "2i", 0.1832, 0.7876, 0.4147], ["O", "2i", 0.1959, 0.0097, 0.5352], ["O", "2i", 0.1947, 0.3043, 0.7694], ["O", "2i", 0.1811, 0.9776, 0.206], ["O", "2i", 0.2153, 0.1269, 0.6594], ["O", "2i", 0.2266, 0.4677, 0.042], ["O", "2i", 0.2326, 0.2783, 0.9486], ["O", "2i", 0.2533, 0.5237, 0.6871], ["O", "2i", 0.2906, 0.1943, 0.3148], ["O", "2i", 0.2959, 0.703, 0.7941], ["O", "2i", 0.3245, 0.06, 0.0509], ["O", "2i", 0.3233, 0.8918, 0.8497], ["O", "2i", 0.327, 0.6018, 0.4952], ["O", "2i", 0.3646, 0.3808, 0.3634], ["O", "2i", 0.3842, 0.6607, 0.9955], ["O", "2i", 0.4159, 0.1832, 0.5157], ["O", "2i", 0.4225, 0.6781, 0.3308], ["O", "2i", 0.4301, 0.8624, 0.135], ["O", "2i", 0.4826, 0.5243, 0.1399], ["O", "2i", 0.4943, 1.0007, 0.6275]], "relaxed_in": "r²SCAN", "starting_structure": "a measured one from the Crystallography Open Database"}, "values": {"refractive_index_at_long_wavelengths": 1.89, "electronic_permittivity": 3.58, "refractive_index_at_589_nm": 1.93, "refractive_index_at_589_nm_by_polarisation": {"at 40° from b": 1.92, "at 26° from a": 1.92, "at 50° from b": 1.94}, "birefringence_at_long_wavelengths": 0.014, "birefringence_at_589_nm": 0.016, "abbe_number": 36, "onset_of_direct_absorption_at_1_per_μm_eV": 5.53, "onset_above_band_gap_eV": 0.33, "onset_of_direct_absorption_at_10_per_μm_eV": 5.74, "direct_absorption_at_589_nm_per_μm": 0, "efficiency_of_an_ideal_solar_cell_0.5_μm_thick_by_direct_absorption_percent": 0.0}, "ground_state": {"method": "r²SCAN", "program": "dft", "energy_above_hull_meV_per_atom": 0, "magnetic_order": "none"}, "notes_on_the_results": {"notes": ["Every transition is moved up by 0.82 eV, which makes the least direct gap 5.20 eV, as in HSE06. That is also its band gap, to within 0.02 eV.", "The transition across r²SCAN's least direct gap, at the zone-boundary point k = (0.5, 0, 0.5), is weak: its Kane energy 2|p|²/m is 0.03 eV, as a mean over polarisations. The first transition at that point whose mean Kane energy is 1 eV or more lies 0.54 eV higher.", "Direct absorption that is under 1 per μm, but can still matter in a thick piece, begins at the least direct gap of 5.20 eV.", "Some polarisation reaches 1 per μm at 5.49 eV, and at 5.62 eV all of them do, a spread of 0.13 eV. The first polarisation lies at 43° from c and the last at 25° from a, 82° apart.", "Up to 12 eV, the mean ε₂, smoothed, has a peak of 4.7 at 7.3 eV.", "Spin–orbit coupling, which is left out, narrows the least direct gap by 0.86 eV, and may move the onsets by as much.", "The remaining notes are on the crystal's structure and ground state.", "The ground state's band edges weren't searched for again with spin–orbit coupling, so its gap with that may be too wide.", "Without spin–orbit coupling, a wide gap in r²SCAN of an oxide of Bi is typically within about 10% of the measured edge of absorption."]}, "run_times": {"this_property": ["HSE06 single point with band energies (78 atoms, 6 k-points, bands at 3 k-points): 58 s on 32 vCPUs (AMD EPYC).", "r²SCAN single point with independent-particle optics, 2 runs (78 atoms, 16 k-points): 60 s (1 k-point for the optics, 132 empty bands) and 33 min (229 empty bands) on 16 vCPUs (AMD EPYC).", "Together these used 9.7 vCPU-hours."]}}